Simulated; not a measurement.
{"formula": "RbKAu2Te2", "space_group": "P-3m1", "property": "Mössbauer parameters", "of": {"nucleus": "197Au"}, "method": {"name": "r²SCAN+rVV10", "program": "dft", "known_error": "Those of linear gold(I) were 11 to 38% too small, and those of square-planar gold(III) up to 1.9 mm/s off, most of all where the measured one is near zero."}, "notes": ["Spin–orbit coupling is left out, which can move the gradients at and beside Au and Te. In our tests it moved some heavy elements' by next to nothing, and Bi's in Bi₂Se₃ by over half."], "caution": "The crystal's structure or ground state is in some doubt; see the notes after the results.", "structure": {"cell": {"a": 4.702, "c": 9.881}, "sites": [["Rb", "1a", 0, 0, 0], ["K", "1b", 0, 0, 0.5], ["Au", "2d", "1/3", "2/3", 0.2609], ["Te", "2d", "1/3", "2/3", 0.7411]], "relaxed_in": "r²SCAN+rVV10", "starting_structure": "a calculated one from the Alexandria database"}, "values": {"sites": {"Au": {"isomer_shift_mm_per_s": null, "quadrupole_splitting_mm_per_s": 4.19, "Vzz_1e21_V_per_m2": 39.5, "asymmetry": 0, "Vzz_axis": "along c"}}}, "ground_state": {"method": "r²SCAN+rVV10", "program": "dft", "energy_above_hull_meV_per_atom": 2, "magnetic_order": "none"}, "notes_on_the_results": {"notes": ["The parameters are for atoms at rest. Velocities are for the γ ray of 77.3 keV. The splitting has the sign of eQVzz, for the ground level's tabulated quadrupole moment Q of +547 mb (Stone, IAEA, INDC(NDS)-0833, 2021).", "At Au the isomer shift comes out as +1.59 mm/s.", "By Löwdin's projections in the DFT code, Au's d orbitals hold 9.81 electrons, and dxy + dx²−y² − (dxz + dyz)/2 − dz² is −0.04, with z along the axis of Vzz. These counts move charge from anions to cations, so they compare only between sites with like neighbours, and to about 0.03 electron. A positive imbalance makes Vzz more positive, but uneven p orbitals, which aren't counted, often outweigh it.", "The isomer shift is against a source in Pt, from the density at the nucleus by a straight line that is fitted to the measured shifts of 12 sites. It misses those by nearly a fifth of their range, so the shift isn't given as a value.", "The remaining notes are on the crystal's structure and ground state.", "The ground state's bands, in r²SCAN+rVV10, touch or overlap only slightly, and that functional can close a real gap."]}, "run_times": {"this_property": ["r²SCAN+rVV10 single point with electric field gradients (6 atoms, 2,700 k-points): 1.7 min on 4 vCPUs (Intel Xeon).", "r²SCAN+rVV10 single point with electric field gradients on a coarser k-mesh as a check (6 atoms, 1,125 k-points): 29 s on 4 vCPUs (Intel Xeon).", "r²SCAN+rVV10 single point (6 atoms, 540 k-points): 26 s on 4 vCPUs (Intel Xeon).", "Together these used 10 vCPU-minutes."]}}